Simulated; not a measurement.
{"formula": "SrMg9Zn3", "space_group": "C2/m", "property": "orbital make-up of the electronic states", "method": {"name": "r²SCAN, with Löwdin's projections of the states", "program": "our DFT code", "known_error": "In our tests on 61 crystals, our DFT code and VASP agreed within 0.05 eV on a centre and 1 point on a share nine times in ten, but another choice of orbitals often changes a share by 10 to 60% of itself, and typically moves a centre by 0.1 eV, or by 0.3 for an early metal's d and 0.7 for a metal's p."}, "notes": ["Our DFT code projects the states on free atoms' orbitals, made orthogonal by Löwdin's method, and our own script averages over energy, so counts and shares are approximate.", "A shell's centre is the mean energy of the middle 80% of its filled states, over all its element's atoms, and its marks are the means around their 10% and 90% points. Its count includes its share of the bonds, so a formally empty shell has one too.", "In our tests against measurement (in arXiv:1505.05245 and arXiv:2007.11150), r²SCAN put the d states of Zn and Cd 1.6 to 3.2 eV too high.", "Energies are from the Fermi level, and states are counted down to −17 eV. A shell may have gaps between its marks, so its centre is a mean and needn't be a level. Weight in a distant band can pull a mark far out, and the centre too.", "Densities of states are of both spins, and are converged to about 5%, except beside narrow peaks and in dips. Those at the Fermi level are averaged over about 0.1 eV, so beside a steep edge they take in its tail.", "The empty d shell of Sr is projected on for the shares, and not for the counts.", "The d shell of Sr is wide enough to take in part of the neighbours' states, so its weight at the Fermi level can be too high."], "caution": "Some of these results are doubtful; see the notes after them.", "structure": {"cell": {"a": 5.617, "b": 14.251, "c": 7.538, "beta": 110.44}, "sites": [["Sr", "2a", 0, 0, 0], ["Mg", "2c", 0, 0, 0.5], ["Mg", "8j", 0.0978, 0.3883, 0.2145], ["Mg", "8j", 0.1668, 0.1794, 0.3437], ["Zn", "2d", 0, 0.5, 0.5], ["Zn", "4e", 0.25, 0.25, 0]], "relaxed_in": "r²SCAN", "starting_structure": "a calculated one from the Alexandria database"}, "values": {"filled_shells": {"Zn 3d": {"electrons_per_atom": 10.0, "centre_eV": -7.45, "lower_mark_eV": -7.6, "upper_mark_eV": -7.3}}, "states_at_the_fermi_level_per_eV_per_atom": 0.36, "mean_states_per_eV_per_atom_in_ranges_from_the_fermi_level": {"−1.5 to 0 eV": 0.41, "−0.3 to 0 eV": 0.43, "0 to 0.3 eV": 0.38, "0 to 1.5 eV": 0.35}, "shares_at_the_fermi_level_percent": {"Sr 4d": 22, "the rest": 78}, "states_at_the_fermi_level_per_eV_per_atom_of_its_element": {"Sr 4d": 1.04, "Zn 3d": 0.005}}, "ground_state": {"method": "r²SCAN", "program": "our DFT code", "energy_above_hull_meV_per_atom": 12, "magnetic_order": "none"}, "notes_on_the_results": {"notes": ["Within 1.5 eV of the Fermi level the density of states, per eV and atom and averaged over about 0.1 eV, is highest (0.48) at −0.25 eV. Within 1.5 eV of the Fermi level it is lowest (0.30) at +0.40 eV.", "The rest of the states lies in shells that aren't named, such as most elements' outer s, or in no orbital, as between the atoms. At the Fermi level it is so large that the named shells are a poor description. Most metals' empty p shells aren't projected on, so their neighbours' counts and shares take in part of that weight."]}, "run_times": {"this_property": ["Our DFT code, r²SCAN single point with density of states, 2 runs (13 atoms, 245 k-points, 1,690-point k-mesh for the density of states): 58 to 66 s each on 16 vCPUs (AMD EPYC).", "Of these, the runs added for the analysis of the shells (methods run: r²SCAN) used 15 vCPU-minutes.", "Of these, the runs added for the analysis of the Fermi level (methods run: r²SCAN) used 18 vCPU-minutes.", "A calculation may also rest on runs that weren't added for it."]}}